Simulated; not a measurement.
{"material": "amorphous Ti₂Y₂O₇ on monolayer MoS₂", "family": "amorphous insulators on monolayer channels", "design": {"channel": "MoS2", "host": "Y", "guest": "Ti", "share": 0.5, "nitrogen": 0}, "what": "one periodic stack of amorphous Ti₂Y₂O₇ and monolayer MoS₂, with two interfaces", "formula": "Mo12Ti20Y20H8O74S24", "method": "A stack is periodic, with one perfect trigonal prismatic sheet of 12 formula units between the two faces of a film of the insulator. The film was melted and quenched alone by the learned potential PET-MAD, with every mass set to 25 u, and four hydrogens on each face, which extra anions balance (two H₂O in an oxide). Restraints kept it within 21 Å, the anions apart, and each hydrogen on an anion near its face. That potential, with D3's dispersion, laid the sheet on the film and set the stack's height. Then r²SCAN+rVV10 relaxed its atoms for up to about eight steps at Γ, and r²SCAN at one other k-point lined up the sheet and the film's middle by the potentials at their atoms. The insulator's edges are medians over 6 cells of the glass alone, which PET-MAD quenched and r²SCAN relaxed. They are from PBE0 with 1/ε∞ of exact exchange, in one snapshot of PET-MAD's zero-point and 300 K vibrations. The sheet is cut from the 2H crystal, as r²SCAN+rVV10 relaxes that. Its edges are the free sheet's in HSE06, each moved as spin–orbit coupling moves r²SCAN's. The code is our DFT code, but for the crystal, the spin–orbit shifts and the glass's ε∞, which are VASP's.", "check_against_measurements": {"summary": "This method failed its check, against 20 barriers for holes by photoemission on MoS₂ and WS₂ of one or more layers. A change of insulator was 1.31 eV off (root mean square), where 0.5 was allowed and predicting no change gives 1.28. The values were 1.0 eV off, and the worst, one each of TiO₂ and ZnO, 2.5 eV. Three changes of channel on silica were 0.95 eV off, against 0.57. Six conduction edges by internal photoemission were from 0.4 eV too low to 1.4 eV too high. These figures are from before hydrogen was tethered to the anions in the melt. The channel's gap, which the barrier for electrons subtracts, is unchecked, as are the density, the permittivity and the bonds.", "properties": {}}, "caveats": ["The barriers rest on the dipoles of the film's faces, which the potential and the assumed amount of hydrogen set, and the standard errors leave that out. The potential feels no long-range field, and nothing keeps a film unpolarised. So a stack's barriers are for the film's middle, between faces whose own can differ by 2 eV. An insulator that is grown on a sheet may meet it quite differently, and its screening of the sheet's gap isn't included.", "A stack has a gap if r²SCAN gives it over 0.3 eV at its one k-point. The others are averaged in, and the mean is unsound if they are the majority.", "By our own rule, a cell is partly crystallised if its cations' strongest Bragg peak is over half a perfect crystal's. Glassy ones have 0.15 to 0.4 of it, and some lie between.", "The hybrid's gaps of these glasses can miss those of real films by about 2 eV either way. Silica's is 9.9 eV against a measured 8.9 (Afanas'ev and Stesmans, 2000).", "The quick quench leaves defects in some films, such as molecules of water, or silicon with under four anions."], "against_photoemission": "This very pair wasn't compared. In the check's TiO₂ on monolayer MoS₂, the barrier for holes is within 0.1 eV of one group's measured value. In the check's TiO₂ on multilayer MoS₂, the barrier for holes is 2.49 eV above one group's measured value. Those two groups' measurements conflict by about 2.5 eV, once the calculated change with thickness is allowed for. This design may miss by another amount.", "this_stack": {"electron_barrier_ev": 2.062, "hole_barrier_ev": 1.07, "r2scan_gap_at_one_k_point_ev": 2.104}, "mean_of_all_stacks": {"electron_barrier_ev": 2.047, "hole_barrier_ev": 1.086, "percent_with_a_gap": 100.0}, "partly_crystallised": false, "strongest_bragg_peak_of_the_cations": 0.21, "closest_pair_across_without_hydrogen": {"atoms": "S–O", "angstrom": 2.9}, "hydrogens_on_no_anion": 0, "oxygens_with_two_or_more_hydrogens": 0, "quench_ps": 14.7, "structure_from_learned_potential": {"lattice_angstrom": [[11.0, 0.0, 0.0], [-5.5, 9.526, 0.0], [0.0, 0.0, 24.421]], "sites_fractional": [["Mo", 0.1502, 0.6402, 0.0561], ["S", 0.8176, 0.3079, 0.9922], ["S", 0.817, 0.3085, 0.1197], ["Mo", 0.3168, 0.9732, 0.0559], ["S", 0.984, 0.6404, 0.9921], ["S", 0.9829, 0.6406, 0.1194], ["Mo", 0.1493, 0.1402, 0.0559], ["S", 0.817, 0.8073, 0.9916], ["S", 0.8163, 0.8073, 0.119], ["Mo", 0.3172, 0.4744, 0.0571], ["S", 0.9822, 0.1402, 0.9922], ["S", 0.9822, 0.1395, 0.1194], ["Mo", 0.4837, 0.8072, 0.0558], ["S", 0.1513, 0.4725, 0.9937], ["S", 0.1497, 0.4739, 0.1203], ["Mo", 0.4842, 0.3074, 0.0559], ["S", 0.1487, 0.9722, 0.9933], ["S", 0.1493, 0.9734, 0.1194], ["Mo", 0.6498, 0.6408, 0.0553], ["S", 0.317, 0.3086, 0.9933], ["S", 0.3169, 0.3067, 0.1198], ["Mo", 0.8159, 0.9731, 0.0555], ["S", 0.4812, 0.6397, 0.9926], ["S", 0.4848, 0.6422, 0.1198], ["Mo", 0.6514, 0.1408, 0.056], ["S", 0.317, 0.8071, 0.9922], ["S", 0.3174, 0.8075, 0.1196], ["Mo", 0.8172, 0.4742, 0.0555], ["S", 0.485, 0.1406, 0.9928], ["S", 0.4833, 0.1399, 0.1194], ["Mo", 0.9823, 0.806, 0.0558], ["S", 0.6498, 0.4735, 0.9917], ["S", 0.651, 0.4753, 0.1189], ["Mo", 0.9829, 0.3069, 0.0563], ["S", 0.6498, 0.9737, 0.992], ["S", 0.6506, 0.9737, 0.1193], ["Ti", 0.9118, 0.2281, 0.6521], ["Ti", 0.9488, 0.7039, 0.4513], ["O", 0.8677, 0.3383, 0.3958], ["O", 0.6209, 0.0858, 0.347], ["O", 0.3913, 0.748, 0.4543], ["O", 0.1027, 0.7157, 0.4949], ["O", 0.7759, 0.6314, 0.8452], ["O", 0.1796, 0.4355, 0.7836], ["O", 0.8643, 0.1024, 0.3953], ["Y", 0.5389, 0.7271, 0.5168], ["O", 0.2975, 0.9553, 0.7923], ["O", 0.3217, 0.1306, 0.8935], ["O", 0.554, 0.9983, 0.773], ["Y", 0.556, 0.618, 0.6686], ["O", 0.3332, 0.4608, 0.6725], ["Y", 0.9698, 0.5361, 0.3409], ["O", 0.1307, 0.4969, 0.4789], ["O", 0.0499, 0.8002, 0.715], ["O", 0.9263, 0.0266, 0.5562], ["Y", 0.4775, 0.1709, 0.3084], ["Y", 0.1075, 0.9724, 0.7803], ["O", 0.2998, 0.3746, 0.5469], ["Y", 0.0959, 0.6239, 0.6812], ["O", 0.1068, 0.735, 0.3921], ["O", 0.6276, 0.2492, 0.6109], ["O", 0.7191, 0.3794, 0.7364], ["O", 0.578, 0.5689, 0.7654], ["O", 0.0381, 0.3782, 0.6934], ["O", 0.5364, 0.3421, 0.8409], ["O", 0.6588, 0.9717, 0.5873], ["Y", 0.4489, 0.8592, 0.6413], ["O", 0.5869, 0.4615, 0.5975], ["O", 0.3913, 0.4712, 0.8641], ["O", 0.7729, 0.9716, 0.8419], ["Ti", 0.5811, 0.5449, 0.8348], ["O", 0.1657, 0.0715, 0.5013], ["O", 0.1832, 0.8135, 0.6198], ["O", 0.1839, 0.2162, 0.3873], ["Y", 0.8113, 0.6441, 0.5754], ["O", 0.6004, 0.2809, 0.2401], ["O", 0.0003, 0.9598, 0.8647], ["O", 0.8353, 0.3405, 0.2905], ["Y", 0.8377, 0.6293, 0.7561], ["O", 0.8521, 0.2491, 0.583], ["O", 0.0427, 0.2241, 0.4931], ["Y", 0.7498, 0.986, 0.7462], ["Ti", 0.2047, 0.6586, 0.4384], ["O", 0.1521, 0.0696, 0.701], ["O", 0.8344, 0.5711, 0.3997], ["Y", 0.2432, 0.9289, 0.5345], ["O", 0.9939, 0.5676, 0.7619], ["O", 0.4845, 0.2909, 0.6838], ["O", 0.5696, 0.5572, 0.4923], ["O", 0.2529, 0.086, 0.602], ["Ti", 0.1199, 0.1796, 0.5479], ["Ti", 0.379, 0.8504, 0.7776], ["O", 0.9435, 0.8522, 0.6201], ["Ti", 0.9514, 0.1414, 0.8503], ["O", 0.453, 0.0145, 0.576], ["Y", 0.4846, 0.1766, 0.7599], ["Ti", 0.2591, 0.4672, 0.607], ["Ti", 0.8071, 0.9271, 0.6092], ["O", 0.4183, 0.0301, 0.6849], ["O", 0.833, 0.5164, 0.5062], ["O", 0.7397, 0.5941, 0.6758], ["O", 0.9857, 0.1503, 0.7764], ["Y", 0.5525, 0.9812, 0.4324], ["O", 0.8815, 0.2519, 0.8521], ["Y", 0.903, 0.9821, 0.463], ["O", 0.4862, 0.2755, 0.4959], ["O", 0.1152, 0.5311, 0.8811], ["Ti", 0.109, 0.9188, 0.6541], ["Y", 0.0735, 0.3306, 0.4146], ["Ti", 0.0939, 0.8803, 0.3484], ["O", 0.9968, 0.8813, 0.4094], ["Ti", 0.6947, 0.4071, 0.6628], ["Ti", 0.6577, 0.1319, 0.5615], ["O", 0.0311, 0.9848, 0.3068], ["O", 0.6188, 0.7172, 0.8731], ["O", 0.1602, 0.5415, 0.376], ["O", 0.8766, 0.5007, 0.6259], ["O", 0.6136, 0.8318, 0.6859], ["O", 0.4151, 0.6553, 0.5961], ["O", 0.6794, 0.9029, 0.4704], ["O", 0.0256, 0.7341, 0.2909], ["Ti", 0.8155, 0.1926, 0.3455], ["Ti", 0.3031, 0.2684, 0.8593], ["O", 0.6725, 0.1694, 0.4891], ["Y", 0.9779, 0.4615, 0.544], ["O", 0.1434, 0.5373, 0.6038], ["O", 0.8778, 0.7778, 0.4992], ["O", 0.0155, 0.2486, 0.3144], ["Ti", 0.8225, 0.834, 0.8477], ["Ti", 0.1255, 0.1709, 0.3168], ["O", 0.316, 0.7473, 0.7139], ["O", 0.7821, 0.1861, 0.7061], ["Ti", 0.4831, 0.4093, 0.535], ["O", 0.8566, 0.8426, 0.7736], ["O", 0.3694, 0.7196, 0.8289], ["Y", 0.9209, 0.3532, 0.7714], ["O", 0.365, 0.9859, 0.4586], ["O", 0.8895, 0.0497, 0.6678], ["O", 0.301, 0.2357, 0.2772], ["O", 0.6845, 0.7436, 0.5888], ["O", 0.1068, 0.2635, 0.6172], ["Ti", 0.4302, 0.1453, 0.632], ["O", 0.2874, 0.2141, 0.7877], ["Y", 0.1802, 0.2792, 0.7192], ["Y", 0.3245, 0.1489, 0.4305], ["O", 0.52, 0.2765, 0.3829], ["Ti", 0.2582, 0.5318, 0.8422], ["Y", 0.6908, 0.368, 0.4423], ["O", 0.2756, 0.0156, 0.3491], ["O", 0.1394, 0.2511, 0.8783], ["H", 0.7597, 0.3236, 0.2641], ["H", 0.6, 0.3018, 0.2021], ["H", 0.9892, 0.7566, 0.2592], ["H", 0.3344, 0.3063, 0.249], ["H", 0.5775, 0.3228, 0.8723], ["H", 0.5547, 0.753, 0.8696], ["H", 0.1236, 0.6185, 0.8926], ["H", 0.2401, 0.053, 0.9102]]}, "structure_after_r2scan": {"lattice_angstrom": [[11.0, 0.0, 0.0], [-5.5, 9.526, 0.0], [0.0, 0.0, 24.421]], "sites_fractional": [["Mo", 0.138, 0.6233, 0.062], ["S", 0.8053, 0.2901, 0.9977], ["S", 0.8045, 0.2911, 0.126], ["Mo", 0.3048, 0.9572, 0.0614], ["S", 0.9723, 0.6236, 0.9974], ["S", 0.9709, 0.6236, 0.1255], ["Mo", 0.1379, 0.124, 0.0617], ["S", 0.805, 0.7911, 0.9971], ["S", 0.8045, 0.7901, 0.1253], ["Mo", 0.3049, 0.4577, 0.0629], ["S", 0.9707, 0.124, 0.9978], ["S", 0.9712, 0.1231, 0.1259], ["Mo", 0.4715, 0.7908, 0.0618], ["S", 0.1382, 0.4555, 0.9991], ["S", 0.1376, 0.4572, 0.1267], ["Mo", 0.4712, 0.2899, 0.0615], ["S", 0.1375, 0.957, 0.998], ["S", 0.1378, 0.9568, 0.1255], ["Mo", 0.6379, 0.6246, 0.061], ["S", 0.305, 0.2926, 0.9985], ["S", 0.3051, 0.2899, 0.126], ["Mo", 0.8047, 0.957, 0.0617], ["S", 0.4697, 0.6236, 0.9978], ["S", 0.4729, 0.6253, 0.1259], ["Mo", 0.6384, 0.1241, 0.062], ["S", 0.3044, 0.7898, 0.9977], ["S", 0.3048, 0.7909, 0.1256], ["Mo", 0.8052, 0.457, 0.0612], ["S", 0.4727, 0.1238, 0.9977], ["S", 0.4704, 0.1228, 0.1255], ["Mo", 0.9711, 0.7901, 0.0614], ["S", 0.6376, 0.4568, 0.9971], ["S", 0.6385, 0.4582, 0.1244], ["Mo", 0.9712, 0.2903, 0.0624], ["S", 0.6381, 0.9575, 0.9977], ["S", 0.6384, 0.9573, 0.1258], ["Ti", 0.9156, 0.2329, 0.6491], ["Ti", 0.9528, 0.7071, 0.4489], ["O", 0.8743, 0.3434, 0.3933], ["O", 0.6275, 0.0916, 0.344], ["O", 0.3958, 0.7551, 0.4539], ["O", 0.1063, 0.7192, 0.4934], ["O", 0.7749, 0.6313, 0.8425], ["O", 0.1811, 0.4388, 0.7845], ["O", 0.8701, 0.1079, 0.3928], ["Y", 0.5454, 0.7396, 0.5169], ["O", 0.304, 0.9632, 0.7903], ["O", 0.3167, 0.133, 0.8968], ["O", 0.5609, 0.0076, 0.771], ["Y", 0.5564, 0.6223, 0.6667], ["O", 0.3335, 0.464, 0.6712], ["Y", 0.977, 0.5413, 0.3384], ["O", 0.1332, 0.501, 0.4769], ["O", 0.0515, 0.804, 0.7134], ["O", 0.9309, 0.0322, 0.5533], ["Y", 0.4819, 0.1722, 0.3067], ["Y", 0.1109, 0.9726, 0.7791], ["O", 0.3041, 0.3794, 0.5454], ["Y", 0.1001, 0.6298, 0.6794], ["O", 0.1104, 0.7396, 0.3908], ["O", 0.6302, 0.254, 0.6083], ["O", 0.7202, 0.3823, 0.734], ["O", 0.5741, 0.5707, 0.7645], ["O", 0.0401, 0.3817, 0.6916], ["O", 0.5353, 0.3437, 0.8395], ["O", 0.6606, 0.9731, 0.5841], ["Y", 0.4513, 0.8641, 0.6395], ["O", 0.5917, 0.4669, 0.5951], ["O", 0.3885, 0.471, 0.8639], ["O", 0.7819, 0.9793, 0.8438], ["Ti", 0.5809, 0.5473, 0.8338], ["O", 0.1705, 0.0757, 0.4989], ["O", 0.1893, 0.8194, 0.6188], ["O", 0.1895, 0.2214, 0.3851], ["Y", 0.8147, 0.6501, 0.5728], ["O", 0.6062, 0.288, 0.2397], ["O", 0.0057, 0.9379, 0.8636], ["O", 0.8448, 0.3469, 0.2875], ["Y", 0.8385, 0.6317, 0.7541], ["O", 0.8552, 0.2537, 0.5801], ["O", 0.0494, 0.2292, 0.4903], ["Y", 0.7522, 0.9894, 0.7441], ["Ti", 0.2093, 0.6639, 0.437], ["O", 0.1554, 0.0745, 0.7], ["O", 0.8392, 0.5743, 0.3969], ["Y", 0.2457, 0.9322, 0.5325], ["O", 0.9957, 0.5715, 0.7599], ["O", 0.486, 0.2959, 0.6814], ["O", 0.5748, 0.57, 0.4916], ["O", 0.256, 0.0898, 0.6004], ["Ti", 0.125, 0.1843, 0.5453], ["Ti", 0.3859, 0.859, 0.7751], ["O", 0.9488, 0.8575, 0.6176], ["Ti", 0.9465, 0.1541, 0.8487], ["O", 0.4562, 0.019, 0.5739], ["Y", 0.4884, 0.1836, 0.7578], ["Ti", 0.2613, 0.4708, 0.6053], ["Ti", 0.8144, 0.9333, 0.6069], ["O", 0.4227, 0.036, 0.6832], ["O", 0.8366, 0.5223, 0.5032], ["O", 0.7408, 0.5984, 0.6741], ["O", 0.981, 0.1598, 0.775], ["Y", 0.5579, 0.9862, 0.4294], ["O", 0.8795, 0.2663, 0.8502], ["Y", 0.9083, 0.9877, 0.4604], ["O", 0.4933, 0.2869, 0.4922], ["O", 0.1347, 0.5404, 0.887], ["Ti", 0.1136, 0.9244, 0.6527], ["Y", 0.0797, 0.3371, 0.412], ["Ti", 0.0971, 0.8854, 0.346], ["O", 0.9983, 0.8843, 0.4065], ["Ti", 0.6968, 0.4129, 0.66], ["Ti", 0.6603, 0.1352, 0.5594], ["O", 0.0369, 0.9906, 0.3044], ["O", 0.6224, 0.7203, 0.8729], ["O", 0.1679, 0.5486, 0.3742], ["O", 0.8794, 0.507, 0.6235], ["O", 0.6129, 0.8351, 0.6854], ["O", 0.4182, 0.6601, 0.5958], ["O", 0.685, 0.9098, 0.4679], ["O", 0.0291, 0.7369, 0.2889], ["Ti", 0.8224, 0.1978, 0.3428], ["Ti", 0.2984, 0.2685, 0.8594], ["O", 0.6753, 0.1736, 0.4869], ["Y", 0.9807, 0.4673, 0.5419], ["O", 0.1451, 0.5405, 0.6021], ["O", 0.8855, 0.7853, 0.4973], ["O", 0.0238, 0.2557, 0.3127], ["Ti", 0.8271, 0.8352, 0.8459], ["Ti", 0.1329, 0.177, 0.3144], ["O", 0.319, 0.7545, 0.7122], ["O", 0.7823, 0.1879, 0.7016], ["Ti", 0.4884, 0.4185, 0.5323], ["O", 0.8579, 0.8481, 0.7717], ["O", 0.379, 0.729, 0.826], ["Y", 0.916, 0.3552, 0.7672], ["O", 0.3717, 0.9933, 0.4573], ["O", 0.893, 0.0534, 0.666], ["O", 0.3088, 0.2406, 0.2752], ["O", 0.6885, 0.7492, 0.5884], ["O", 0.1094, 0.268, 0.6146], ["Ti", 0.434, 0.1506, 0.63], ["O", 0.2842, 0.2146, 0.788], ["Y", 0.1811, 0.2844, 0.7189], ["Y", 0.33, 0.154, 0.4285], ["O", 0.5255, 0.2794, 0.3804], ["Ti", 0.267, 0.5431, 0.8409], ["Y", 0.6969, 0.3718, 0.4394], ["O", 0.2796, 0.0202, 0.3477], ["O", 0.1303, 0.2373, 0.8793], ["H", 0.7654, 0.3293, 0.2632], ["H", 0.615, 0.3372, 0.2061], ["H", 0.9935, 0.7589, 0.2567], ["H", 0.3436, 0.3099, 0.2465], ["H", 0.5784, 0.3243, 0.8702], ["H", 0.5623, 0.7608, 0.8693], ["H", 0.1253, 0.6223, 0.8922], ["H", 0.2266, 0.0529, 0.9066]]}, "definitions": "The barrier for holes is the channel's valence edge less the insulator's, and that for electrons is the insulator's conduction edge less the channel's. By our own rule, the glass's valence edge passes over one filled level for every 20 anions, which in oxides usually puts it 0.2 to 0.7 eV under the highest, and with nitrogen can put it further. Its conduction edge passes over up to as many empty levels that are spread over fewer than ten atoms.", "run_times": ["r²SCAN and HSE06 on the channel in our DFT code, 2 runs (3 to 12 atoms): 8 to 30 s each on 16 vCPUs (AMD EPYC, Intel Xeon).", "melt, quench and vibrations of the glass with PET-MAD, 6 runs (99 atoms): 2,020 to 2,360 s each on 4 vCPUs (AMD EPYC).", "r²SCAN relaxation of the glass in our DFT code, 6 runs (99 atoms): 101 to 805 s each on 16 vCPUs (AMD EPYC, Intel Xeon).", "levels of the glass in our DFT code, once with HSE06 and twice with dielectric-dependent PBE0, 6 runs (99 atoms): 215 to 1,195 s each on 16 vCPUs (AMD EPYC, Intel Xeon).", "melt and quench of the film with PET-MAD, 16 runs (122 atoms): 1,054 to 2,323 s each on 4 vCPUs (AMD EPYC, Intel Xeon).", "relaxation of the sheet on the film with PET-MAD and D3, 16 runs (158 atoms): 390 to 633 s each on 4 vCPUs (AMD EPYC, Intel Xeon).", "r²SCAN+rVV10 relaxation of the stack in our DFT code, 16 runs (158 atoms): 59 to 191 s each on 16 vCPUs (AMD EPYC, Intel Xeon)."]}